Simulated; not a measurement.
{"material": "ZnO with Cd on 8.33% of the cation sites, as a (0001) film at 0% biaxial strain", "series": ["ZnO with 4 X on cation sites, in a cell of 48 formula units, as a film at 0% strain: the element X changes", "ZnO with n Cd on cation sites, in a cell of 48 formula units, as a film at 0% strain: the number n changes", "ZnO with 4 Cd on cation sites, in a cell of 48 formula units, as a film: the strain changes"], "method": "Plane-wave PAW DFT in our DFT code, with static nuclei, in a neutral periodic cell of 48 formula units, Zn44Cd4O48. Structures were searched with the learned potential PET-MAD, which also proposed the steps, and relaxed on r²SCAN+rVV10's forces at the k-point (¼, ¼, ¼). Values in r²SCAN, PBEsol and LDA are each relaxed again in that functional, on its own lattice, and HSE06's are single points on the r²SCAN+rVV10 structures. Energies, gaps and charges are taken on four k-points that include Γ, after a search for lower electronic states, which also tries spin in the main method, and in the others if the gap is narrow. A gap is between the last filled and the first empty level there, a defect's included. The smooth cutoff is centred at 570 eV, or 510 eV in HSE06. The film is a bulk cell with no surfaces, whose plane is held at this strain from the same composition's stress-free wurtzite phase (positive is tensile). Its height is free. The cations are in one fixed quasi-random arrangement. Coordinations are Hoppe's effective ones, with their weighted bond lengths. The dopants' and vacancies' sites aren't searched again in the reversed state, so it can differ in energy. Uniform reversal is a climbing elastic band on which the columns of atoms along c are held in step. The atoms are otherwise free. A barrier is its top over the starting state. That top wasn't tested for a second unstable direction, so a lower way may lie beside it. The polarisation is half the charge that a reversal moves along c, by Berry phases. Those phases, and the images' and the reversed state's energies, are at (¼, ¼, ¼). The steepest slope is the field along c at which the band's own path would run downhill throughout. Nothing is relaxed in a field, so it only estimates the intrinsic coercive field. Real films switch by nuclei and moving walls, at lower fields. The free path holds no atoms, and its barrier depends on the cell's size. It was searched with PET-MAD, on which its way between the saddles rests. The other methods have only the saddle that is highest in the main one.", "known_errors": ["The checks against measurements give mean differences, for r²SCAN+rVV10 unless another method is named. Our marks were set beforehand. A value's is in brackets, and changes between compositions or stresses have to be within 50% of their size, with 80% going the right way.", "The polarisation, against the remanent one of AlScN, AlBN, AlYN, AlGdN, GaScN and ZnMgO films: 7% off on 15 values (mark 10%); the changes are 37% off; 6 of 6 go the right way. This met our marks.", "The steepest slope of a uniform reversal's energy against its polarisation, in stress-free cells, against alloy films' coercive fields: 4.0 times as large on 9 values (mark 50%). This missed our marks. In clamped AlScN it's 6 times. Films switch by nuclei and moving walls.", "That slope's relative changes, against those of coercive fields: the changes are 39% off; 12 of 14 go the right way. This met our marks.", "Barriers have no measured values. Other dopants weren't checked, nor the effects of vacancies.", "VASP's r²SCAN+rVV10 differs by 1% on 6 barriers (of 228 meV per formula unit on average).", "In undoped crystals, on 24 barriers (of 409 meV per formula unit on average), the differences from the RPA are 3% for r²SCAN+rVV10, 4% for r²SCAN, 8% for PBEsol, 4% for LDA and 2% for HSE06.", "The free path is searched twice, the second time harder, and the lower sound one is kept. ", "Our DFT code warns that the Berry phases' mesh is coarse, but 2×2×4 k-points changed 7 polarisations by 0.2% at most.", "Another quasi-random arrangement of the dopants changed 12 uniform barriers by 4% on average, and 19 meV per formula unit at most."], "starting_state": {"r²SCAN+rVV10": {"a_A": 3.257, "c_A": 5.233, "c_over_a": 1.607, "mean_u": 0.3804, "least_and_most_buckling_of_a_column_A": [0.53, 0.66], "volume_per_cation_site_A3": 24.03, "by_element": {"Zn": {"coordination": 4.0, "bond_A": 1.969, "bader_charge_e": 1.29}, "Cd": {"coordination": 4.0, "bond_A": 2.166, "bader_charge_e": 1.21}, "O": {"coordination": 3.9, "bond_A": 1.978, "bader_charge_e": -1.28}}, "mean_stress_in_the_plane_GPa": 0.0}, "gap_eV": {"r²SCAN+rVV10": 1.04, "HSE06": 2.35}}, "uniform_reversal": {"by the layered hexagonal structure": {"motion": "Each buckled layer flattens, and buckles the other way.", "barrier_meV_per_formula_unit": {"r²SCAN+rVV10": 245.5, "r²SCAN": 243.0, "PBEsol": 241.4, "LDA": 262.6, "HSE06": 279.7}, "polarisation_uC_per_cm2": {"r²SCAN+rVV10": 83.3, "r²SCAN": 82.8, "PBEsol": 83.6, "LDA": 86.1}, "steepest_slope_as_a_field_there_and_back_MV_per_cm": {"r²SCAN+rVV10": [28.0, 28.0], "r²SCAN": [28.0, 28.0], "PBEsol": [28.0, 27.9], "LDA": [30.3, 30.1]}, "reversed_state's_energy_meV_per_formula_unit": {"r²SCAN+rVV10": 0.0, "r²SCAN": 0.0, "PBEsol": 0.0, "LDA": 0.0}, "r²SCAN+rVV10": {"anions'_mean_travel_against_the_cations_A": 1.252, "effective_charge_of_an_anion_over_that_travel_e": -2.0, "images": {"charge_switched_uC_per_cm2": [0.0, 5.6, 15.3, 30.0, 47.0, 64.9, 83.3, 102.1, 120.1, 137.1, 151.6, 161.1, 166.6], "energy_meV_per_formula_unit": [0.0, 9.7, 41.4, 98.4, 167.8, 224.1, 245.8, 223.3, 165.9, 96.7, 40.7, 9.5, 0.0], "largest_force_left_eV_per_A": 0.04}}, "top": {"r²SCAN+rVV10": {"a_A": 3.257, "c_A": 4.869, "c_over_a": 1.495, "mean_u": 0.5, "least_and_most_buckling_of_a_column_A": [0.0, 0.0], "volume_per_cation_site_A3": 22.36, "by_element": {"Zn": {"coordination": 3.2, "bond_A": 1.875, "bader_charge_e": 1.3}, "Cd": {"coordination": 3.9, "bond_A": 2.116, "bader_charge_e": 1.23}, "O": {"coordination": 3.1, "bond_A": 1.884, "bader_charge_e": -1.3}}, "mean_stress_in_the_plane_GPa": -20.2}, "gap_eV": {"r²SCAN+rVV10": 1.23, "HSE06": 2.61}}}}, "lowest_free_path_found": {"search": "PET-MAD relaxed 10 paths, towards 1 reversed state. The one that was kept, by its r²SCAN+rVV10 top, began as the route by the layered hexagonal structure, taken by single columns. It has 21 high summits in PET-MAD, of which r²SCAN+rVV10 refined 1.", "barrier_meV_per_formula_unit": {"r²SCAN+rVV10": 64.9, "r²SCAN": 59.2, "PBEsol": 57.2, "LDA": 64.7, "HSE06": 56.0}, "r²SCAN+rVV10": {"barrier_eV_per_cell": 3.12, "barrier_over_the_lowest_uniform_one": 0.26, "columns_at_the_top": {"under a fifth of the way": 7, "on their way": 1, "over four fifths of the way": 16}}, "top": {"r²SCAN+rVV10": {"a_A": 3.257, "c_A": 5.311, "c_over_a": 1.631, "mean_u": 0.5448, "least_and_most_buckling_of_a_column_A": [-0.7, 0.69], "volume_per_cation_site_A3": 24.39, "by_element": {"Zn": {"coordination": 3.9, "bond_A": 1.96, "bader_charge_e": 1.29}, "Cd": {"coordination": 3.9, "bond_A": 2.164, "bader_charge_e": 1.22}, "O": {"coordination": 3.8, "bond_A": 1.968, "bader_charge_e": -1.28}}, "mean_stress_in_the_plane_GPa": -1.7}, "gap_eV": {"r²SCAN+rVV10": 1.04, "HSE06": 2.37}}}, "changes": {"from": "ZnO with Cd on 8.33% of the cation sites, stress-free", "the barrier to uniform reversal by the layered hexagonal structure, in meV per formula unit": {"r²SCAN+rVV10": 141.8, "r²SCAN": 128.1, "PBEsol": 124.0, "LDA": 142.8, "HSE06": 151.3, "methods_agree_on_the_sign": "yes"}, "the barrier on the lowest free path found, in meV per formula unit": {"r²SCAN+rVV10": 2.3, "r²SCAN": 2.0, "PBEsol": 2.0, "LDA": 2.0, "HSE06": 5.3, "methods_agree_on_the_sign": "too close to tell"}, "the polarisation that reverses by the layered hexagonal structure, in μC/cm²": {"r²SCAN+rVV10": 0.0, "r²SCAN": 0.1, "PBEsol": 0.0, "LDA": -0.1, "methods_agree_on_the_sign": "too close to tell"}}, "r²SCAN+rVV10_structure_at_the_top_by_the_layered_hexagonal_structure": {"cell_A": [[9.77, 0.0, 0.0], [0.0, 11.281, 0.0], [0.0, 0.0, 9.737]], "fractional_positions": {"Zn": "0.0012 0.0015 0.9712; 0.1673 0.2521 0.9718; 0.0035 0.1681 0.2160; 0.1657 0.4191 0.2180; 0.9940 0.0040 0.4687; 0.1615 0.2496 0.4672; 0.0006 0.1690 0.7245; 0.1631 0.4152 0.7196; 0.9997 0.4989 0.9671; 0.1650 0.7487 0.9704; 0.0018 0.6636 0.2166; 0.1634 0.9131 0.2184; 0.9927 0.5002 0.4730; 0.1587 0.7461 0.4700; 0.9983 0.6643 0.7249; 0.1610 0.9149 0.7207; 0.3308 0.9983 0.9703; 0.4995 0.2462 0.9703; 0.3300 0.1670 0.2155; 0.4966 0.4099 0.2176; 0.5059 0.2442 0.4685; 0.3274 0.1615 0.7245; 0.3337 0.5011 0.9678; 0.4991 0.7528 0.9711; 0.3310 0.6667 0.2158; 0.4992 0.9246 0.2187; 0.5063 0.7511 0.4702; 0.3320 0.6755 0.7250; 0.5013 0.9185 0.7231; 0.6679 0.9993 0.9683; 0.8340 0.2494 0.9726; 0.6679 0.1670 0.2153; 0.8370 0.4117 0.2165; 0.6741 0.0023 0.4733; 0.8342 0.2499 0.4670; 0.6734 0.1615 0.7242; 0.8355 0.4141 0.7233; 0.6670 0.4995 0.9689; 0.8345 0.7517 0.9710; 0.8356 0.9236 0.2191; 0.6733 0.5017 0.4707; 0.8358 0.7522 0.4722; 0.6687 0.6736 0.7241; 0.8379 0.9171 0.7228", "Cd": "0.3301 0.9980 0.4699; 0.5015 0.4122 0.7181; 0.3338 0.5028 0.4715; 0.6676 0.6662 0.2199", "O": "0.0027 0.0038 0.2143; 0.1668 0.2526 0.2149; 0.9986 0.1667 0.4750; 0.1507 0.4126 0.4612; 0.0006 0.0035 0.7257; 0.1674 0.2510 0.7241; 0.0008 0.1682 0.9655; 0.1675 0.4181 0.9766; 0.9980 0.4995 0.2151; 0.1655 0.7479 0.2149; 0.9962 0.6630 0.4743; 0.1466 0.9092 0.4651; 0.9996 0.4990 0.7250; 0.1619 0.7505 0.7255; 0.9980 0.6655 0.9672; 0.1652 0.9151 0.9740; 0.3285 0.0008 0.2177; 0.4987 0.2444 0.2142; 0.3323 0.1821 0.4700; 0.5168 0.4093 0.4658; 0.3296 0.9948 0.7226; 0.5007 0.2289 0.7244; 0.3312 0.1650 0.9700; 0.4988 0.4144 0.9698; 0.3351 0.5005 0.2178; 0.4860 0.7608 0.2148; 0.3338 0.6861 0.4726; 0.5169 0.9139 0.4766; 0.3193 0.5095 0.7221; 0.5010 0.7515 0.7264; 0.3335 0.6674 0.9685; 0.4995 0.9194 0.9652; 0.6673 0.0006 0.2148; 0.8359 0.2462 0.2230; 0.6710 0.1652 0.4652; 0.8324 0.4139 0.4704; 0.6703 0.9966 0.7269; 0.8333 0.2496 0.7167; 0.6686 0.1664 0.9742; 0.8339 0.4148 0.9693; 0.6665 0.4833 0.2095; 0.8494 0.7600 0.2268; 0.6697 0.6659 0.4736; 0.8342 0.9163 0.4718; 0.6811 0.5095 0.7297; 0.8365 0.7523 0.7162; 0.6670 0.6683 0.9700; 0.8349 0.9172 0.9701"}}, "run_times": ["one route's r²SCAN+rVV10 relaxations and elastic bands in our DFT code, with starts and steps from PET-MAD (96 atoms): 622 s on 8 vCPUs (AMD EPYC 9755).", "a search for paths with PET-MAD, and its r²SCAN+rVV10 saddles in our DFT code, 2 runs (96 atoms): 2,079 to 5,212 s each on 16 vCPUs (AMD EPYC 9755).", "r²SCAN+rVV10 single points in our DFT code, with a search for lower electronic states and Bader charges (96 atoms): 441 s on 8 vCPUs (AMD EPYC 9755).", "the phases, bands and saddle relaxed again in r²SCAN, in our DFT code, with steps from PET-MAD (96 atoms): 762 s on 8 vCPUs (AMD EPYC 9755).", "r²SCAN single points in our DFT code, with a search for lower electronic states (96 atoms): 128 s on 8 vCPUs (AMD EPYC 9755).", "the phases, bands and saddle relaxed again in PBEsol, in our DFT code, with steps from PET-MAD (96 atoms): 610 s on 8 vCPUs (AMD EPYC 9755).", "PBEsol single points in our DFT code, with a search for lower electronic states (96 atoms): 293 s on 8 vCPUs (AMD EPYC 9755).", "the phases, bands and saddle relaxed again in LDA, in our DFT code, with steps from PET-MAD (96 atoms): 783 s on 8 vCPUs (AMD EPYC 9755).", "LDA single points in our DFT code, with a search for lower electronic states (96 atoms): 263 s on 8 vCPUs (AMD EPYC 9755).", "HSE06 single points in our DFT code, with a search for lower electronic states (96 atoms): 30 s on one H100.", "r²SCAN+rVV10 single points in our DFT code, with a search for lower electronic states and Berry phases (96 atoms): 212 s on 8 vCPUs (AMD EPYC 9755).", "r²SCAN single points in our DFT code, with a search for lower electronic states and Berry phases (96 atoms): 241 s on 8 vCPUs (AMD EPYC 9755).", "PBEsol single points in our DFT code, with a search for lower electronic states and Berry phases (96 atoms): 204 s on 8 vCPUs (AMD EPYC 9755).", "LDA single points in our DFT code, with a search for lower electronic states and Berry phases (96 atoms): 157 s on 8 vCPUs (AMD EPYC 9755)."]}